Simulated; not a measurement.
{"formula": "ScIr3Ge7", "space_group": "R-3c", "property": "relaxed structure and formation energy", "method": {"name": "r²SCAN", "program": "our DFT code", "known_error": "On alloys and other crystals with few anions or none in our tests, it missed measured formation enthalpies by 0.05 eV per atom and volumes by 1.5% on average. Its competing phases and elements may have used any of our builds. Put on one zero, their energies agreed within 0.13 meV per atom in nine of ten, but about one magnetic run in fifty ended in another state."}, "notes": ["A learned potential took the relaxation's first steps, and DFT finished it. No distortion of lower symmetry was looked for, except any that an order of spins or orbitals brings, so the crystal may be unstable against one.", "The values with spin–orbit coupling rest on a further run, with no atom moved. All the others leave it out. In our tests on six compounds, our DFT code and VASP differed by 0.01 eV per atom on average in the coupling's effect on the formation energy.", "The hull is built from a list of measured and predicted phases of these elements, in the same method. Most of those were relaxed by a learned potential and then loosely by DFT, which in a few left the potential's cell as it was.", "In our tests the cohesive energies of 22 transition metals missed by 0.4 eV per atom on average, and a compound carries its elements' errors in proportion.", "The states at the Fermi level are averaged over about 0.1 eV.", "A label such as Ge1 counts that element's sites, in the structure's order.", "The formation energy is relative to hcp Sc (ferromagnetic in r²SCAN, unlike the real metal; the moments lower that metal by about 40 meV per Sc atom), fcc Ir and diamond Ge.", "Our list of phases has no other structure of this formula, so none was compared."], "values": {"formation_energy_eV_per_atom": -0.399, "energy_above_hull_meV_per_atom": 50, "cohesive_energy_eV_per_atom": 5.18, "band_gap_eV": 0.0, "states_at_fermi_level_per_eV_per_atom": 0.08, "unenhanced_sommerfeld_coefficient_mJ_per_K2_per_mol_of_atoms": 0.19, "density_g_per_cm3": 10.35, "volume_Å3_per_atom": 16.48, "magnetic_order": "none", "formation_energy_with_spin_orbit_eV_per_atom": -0.388, "band_gap_with_spin_orbit_eV": 0.0, "states_at_fermi_level_with_spin_orbit_per_eV_per_atom": 0.08, "dimensions_of_bonding": 3, "is_polar": false, "nearest_neighbours_Å": {"Ir–Ge": 2.51, "Sc–Ir": 3.16}, "neighbours": {"Sc": "6 Ir at 3.16 Å and 12 Ge (6 at 3.22 and 6 at 3.24 Å)", "Ir": "7 Ge (3 at 2.51, 2 at 2.53 and 2 at 2.59 Å) and 2 Sc at 3.16 Å", "Ge1": "3 Ir at 2.51 Å and 6 Ge at 2.82 Å", "Ge2": "3 Ir (1 at 2.51, 1 at 2.53 and 1 at 2.59 Å), 5 Ge at 2.72 to 2.84 Å and 2 Sc at 3.22 and 3.24 Å"}, "lowest_mixture_of_other_formulas": [{"formula": "Sc4Ir7Ge6", "space_group": "Im-3m", "share_of_atoms": 0.386, "formation_energy_eV_per_atom": -0.927, "structure_is_from": "the Materials Project"}, {"formula": "Ge", "share_of_atoms": 0.358}, {"formula": "Ir4Ge5", "space_group": "P-4c2", "share_of_atoms": 0.256, "formation_energy_eV_per_atom": -0.355, "structure_is_from": "the Materials Project"}], "energy_above_that_mixture_meV_per_atom": 50}, "structure": {"cell": {"a": 7.806, "c": 20.607}, "sites": [["Sc", "6b", 0, 0, 0], ["Ir", "18e", 0.3214, 0, 0.25], ["Ge", "6a", 0, 0, 0.25], ["Ge", "36f", 0.0134, 0.2077, 0.1361]], "relaxed_in": "r²SCAN", "before_relaxation": {"source": "a guess, made by putting other elements into another crystal's structure, and relaxing or resizing it with learned potentials", "space_group": "R-3c", "cell": {"a": 7.818, "c": 20.63}, "sites": [["Sc", "6b", 0, 0, 0], ["Ir", "18e", 0.3222, 0, 0.25], ["Ge", "6a", 0, 0, 0.25], ["Ge", "36f", 0.013, 0.2097, 0.1363]]}}, "notes_on_the_results": {"notes": ["The relaxed crystal is itself among the listed phases, one built by analogy with a form of ScIr₃Si₇.", "No lower state came from starting with parallel spins.", "It has no gap, as the valence and conduction bands overlap, by at least 0.26 eV.", "With spin–orbit coupling it has no gap, as the valence and conduction bands overlap by at least 0.25 eV. Without it there is none, as they overlap by at least 0.26 eV. The two overlaps come from different k-points, so a change in them needn't all be the coupling's."]}, "run_times": {"relaxation_and_ground_state": ["The learned potential PET-MAD, first guess at the structure, which DFT may not use (22 atoms): 8 s on 4 vCPUs (AMD EPYC).", "Our DFT code, r²SCAN single point, 2 runs (22 atoms): 24 s (3×3×3 k-mesh, spin-polarised) and 24 s (98 k-points, light settings) on 4 vCPUs (Intel Xeon).", "Our DFT code, r²SCAN single point, 3 runs (22 atoms): from 14 s (98 k-points, spin-polarised, light settings) to 21 s (320 k-points) on 16 vCPUs (Intel Xeon), summing to 51 s.", "Our DFT code, r²SCAN relaxation (22 atoms, 5×5×5 k-mesh, 6 steps): 28 s on 16 vCPUs (Intel Xeon).", "Our DFT code, r²SCAN single point with band energies, 4 runs (22 atoms, 5×5×5 k-mesh): from 20 s (bands at 26 k-points) to 33 s (bands at 248 k-points) on 16 vCPUs (Intel Xeon), summing to 1.8 min.", "Our DFT code, r²SCAN single point with density of states (22 atoms, 4×4×4 k-mesh, 8×8×8 k-mesh for the density of states): 34 s on 16 vCPUs (Intel Xeon).", "Our DFT code, r²SCAN+SOC single point with density of states (22 atoms, 4×4×4 k-mesh, 8×8×8 k-mesh for the density of states): 42 s on 16 vCPUs (Intel Xeon).", "Our DFT code, r²SCAN+SOC single point with band energies (22 atoms, 4×4×4 k-mesh, bands at 10 k-points): 55 s on 16 vCPUs (Intel Xeon).", "Together these used 89 vCPU-minutes."]}}